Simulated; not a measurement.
{"formula": "BaCa(CO3)2", "space_group": "P321", "property": "lattice thermal conductivity", "of": {"temperature_K": 600}, "method": {"name": "the phonons' Boltzmann equation with three-phonon, four-phonon and isotope scattering, and wave-like tunnelling between branches, on forces from r²SCAN", "program": "The DFT code, phono3py 4.13 and FourPhonon 1.3, with our own scripts for the force constants", "known_error": "In our tests near 300 K, some in PBEsol, crystals that were too anharmonic for this method or had imaginary modes came out at 0.3 to 4 times the measured value."}, "notes": ["An element's sites are numbered in the order in which the structure lists them.", "Wavevectors q are in the reciprocal axes of the conventional cell.", "The remaining notes are on the crystal's structure and ground state.", "The gap in r²SCAN is typically 20 to 30% too narrow, by our tests."], "caution": "Some of these results are doubtful; see the notes after them.", "values": {"conductivity_W_per_m_K": null}, "structure": {"cell": {"a": 8.69, "c": 6.125}, "sites": [["Ba", "3e", 0.3122, 0, 0], ["Ca", "3f", 0.6387, 0, 0.5], ["C", "2c", 0, 0, 0.2656], ["C", "2d", "1/3", "2/3", 0.1833], ["C", "2d", "1/3", "2/3", 0.6439], ["O", "6g", 0.0051, 0.8547, 0.2593], ["O", "6g", 0.1791, 0.6539, 0.1807], ["O", "6g", 0.1902, 0.5139, 0.6401]], "relaxed_in": "r²SCAN", "starting_structure": "a measured one from the Crystallography Open Database"}, "ground_state": {"method": "r²SCAN", "program": "dft", "energy_above_hull_meV_per_atom": 0, "magnetic_order": "none"}, "notes_on_the_results": {"notes": ["The conductivity isn't settled, since the calculation gives its phonons a mean width of 12.8% of their frequencies, which is too wide for the method, whose limit is 8%. That width may be the method's error, since the crystal has stiff bonds, with phonons up to 1552 cm⁻¹, and where such bonds swing, as in a molecular ion, this method can overstate four-phonon scattering. Without four-phonon scattering, whose calculated rates are unsure once they are so high, the mean width would be 4.2%. The fitted force constants give no imaginary phonon.", "The solution itself came to 1.02 W/(m K), as a mean over directions. That and the figures below may be far off, and count as no values. In our tests, crystals that were too anharmonic mostly came out at 0.4 to 0.9 times their measured conductivities, but CuI at 4 times. The force constants were fitted to the forces in 48 randomly displaced supercells, with Born charges found by perturbation theory with r²SCAN.", "By direction, the solution came to 1.07 W/(m K) in the plane of a and b, and 0.91 along c.", "The heat capacity is 2.59 MJ/(m³ K). In displacements as large as classical thermal motion's, the cubic forces are 18% of the harmonic ones. The strongest bonds set that figure, which says little of a loosely held atom. Over all the modes, most of which carry little heat, the phonons' widths are on average 12.8% of their frequencies, and would be 4.2% without four-phonon scattering. Four-phonon collisions make 32% of the scattering of those that carry the heat.", "Half of the heat is carried by phonons below 49 cm⁻¹, and nine tenths below 179, in a spectrum that reaches 1552 and whose widest gap runs from 325 to 686. Half is carried by free paths of over 6.0 nm, in modes that hold 0.47% of the heat capacity. Half is carried by phonons that are faster than 2.6 km/s, and half by those that live longer than 1.9 ps. These medians follow whichever modes still carry the heat, so more scattering can raise them.", "By frequency, in steps of 50 cm⁻¹ from zero, the shares of the heat are 55, 29, 4, 2, 2, 2 and 0%, with 5% above 350. By branch, counted from the lowest at each wavevector, the first 6 carry 19, 28, 28, 2, 1 and 2%, and the other 84 together 19%.", "These are the 8 modes with the largest shares of the heat on this mesh of 175 wavevectors, each with its number of equivalent wavevectors, its frequency, speed and lifetime, and their joint share: branch 3 at q = (0, 0, 1/7), ×2, 37 cm⁻¹, 4.6 km/s, 11 ps, 10.4%; branch 3 at q = (1/5, 0, 0), ×6, 50 cm⁻¹, 5.0 km/s, 2.3 ps, 8.1%; branch 2 at q = (1/5, 0, 0), ×6, 26 cm⁻¹, 2.9 km/s, 4.5 ps, 5.5%; branch 3 at q = (0, 1/5, 1/7), ×6, 59 cm⁻¹, 4.6 km/s, 1.8 ps, 4.6%; branch 2 at q = (0, 1/5, 1/7), ×6, 33 cm⁻¹, 2.8 km/s, 4.5 ps, 4.2%; branch 2 at q = (1/5, 0, 1/7), ×6, 34 cm⁻¹, 2.7 km/s, 4.5 ps, 4.0%; branch 1 at q = (1/5, 0, 1/7), ×6, 33 cm⁻¹, 2.8 km/s, 3.9 ps, 3.5%; branch 1 at q = (1/5, 0, 0), ×6, 22 cm⁻¹, 2.5 km/s, 3.1 ps, 2.8%. The modes nearest Γ also stand for the longer waves that the mesh misses, so their shares, and those of the lowest frequencies, depend on the mesh. The four-phonon rates are sampled at random, so the lifetime and share of a mode that is scattered mostly that way can be far off.", "It would be 32% higher without four-phonon scattering, 1% higher with one isotope of each element, and the same by relaxation times, which treat every collision as resisting the flow. Tunnelling between modes gives 55% of it, or 0.56 W/(m K), which is left out of the shares of the heat above. Our own correction for the longest sound waves, which phono3py's mesh samples poorly, gives 9% of the conductivity. In grains of 100 nm, whose walls scatter every phonon, it is 0.97 W/(m K), or 95% as much. Of the heat in those grains, tunnelling aside, half is carried below 49 cm⁻¹ and nine tenths below 206, and the lowest three branches carry 73%. With the bulk crystal's tunnelling, the conductivity within such a grain is 1.04 W/(m K) along a, 1.04 along b and 0.83 along c. Tunnelling isn't calculated again for the mean values without four-phonon scattering, with one isotope of each element and in grains, but is held at 0.56 W/(m K).", "By the fitted force constants, the lowest optical mode at Γ is 75 cm⁻¹, moving the atoms mostly along c, with 65% of its kinetic energy on Ba and 31% on O (28% on O1); and the lowest mode of the waves that double the cell, at M, is 48 cm⁻¹, moving the atoms mostly along c, with 46% of its kinetic energy on Ba, 38% on O (21% on O1) and 11% on Ca.", "At 600 K its phonons are strongly damped. Heat then also shifts their frequencies, which is left out, and can change the value by a third or more. The widths and the four-phonon share may be too high, and the conductivity too low, since the crystal has stiff bonds, with phonons up to 1552 cm⁻¹, and where such bonds swing, as in a molecular ion, this method can overstate four-phonon scattering.", "A separate calculation of its harmonic spectrum, by frozen waves, found no imaginary mode at its own wavevectors."]}, "run_times": {"this_property": ["Drawing of randomly displaced supercells: 3 s on 4 vCPUs (AMD EPYC).", "r²SCAN single point, 52 runs: from 10 s (90 atoms, 4 k-points) to 49 s (150 atoms, 2×2×2 k-mesh) on 16 vCPUs, summing to 17 min.", "r²SCAN DFPT permittivity and Born charges with their ground state (30 atoms, 36 k-points, further k-points of its own for the field's response): 24 s on 16 vCPUs (AMD EPYC).", "phono3py and FourPhonon, phonon Boltzmann transport with three-phonon scattering and randomly sampled four-phonon processes, after a fit of force constants to given forces (30 atoms, 175 three-phonon q-points): 5.1 min on 16 vCPUs (Intel Xeon).", "Together these used 5.9 vCPU-hours."]}}